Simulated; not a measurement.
{"title": "The resistivity that dilute C adds to Zr3Al", "method": "Plane-wave PAW DFT in our DFT code, at 570 eV with a Fermi–Dirac smearing of 0.1 eV. In a small cell of 64 sites, r²SCAN relaxed each defect from one or more shaken starts with no symmetry, and the lowest end was searched for lower electronic and magnetic states in each functional but LAK, which is run without spin, and only where r²SCAN finds no moment. A moment that gains under 0.01 eV is dropped. That form, and up to two within 0.2 eV of it, were then relaxed with their symmetry held in a large cell of 216 sites at the crystal's own lattice, which chose between them. The resistivity is that of a lone defect in the infinite metal, to all orders in the large cell's self-consistent potential (on 3×3×3 k-points), and is averaged over its equivalent sites and orientations. One at.% is one defect for each 100 of the crystal's atoms. PBEsol, RPBE and LAK take the same structure, scaled to their own volume of the crystal. It's the cold, dilute limit, with no phonons, clusters or Kondo effect, and with no spin–orbit coupling unless that is named.", "our tests": "In our r²SCAN tests on about ten symmetric defects in six good metals, a denser mesh or a smearing of 0.04 eV changed the resistivity by at most 2%, and a cell of half the size by at most 4% (or 5% for one very weak scatterer). On 28 impurities' places, about twice as many fresh starts of the same kinds found nothing lower by more than about 0.01 eV, but other kinds of start often did. The functionals' spread is no bound on the error. Every guest between the sites also had a separate search, which began with it in a host atom's place. That found a lower form for about one in twelve, all in compounds, and their records give that form or tell of it. About half of all the guests between the sites also had a wider search in VASP, which led to a form lower than ours for about 4% of them, so some of the rest probably have one too. Where H, B, C, N, O, F, P, S, Cl or Ar stands for a host atom, it was also searched from farther off that site. That found a lower form or pair at about one site in five, as their records say. Other guests had that search only in a few roomy hosts. About 600 of the searched sites also had a wider search in VASP, which led to a still lower form or pair at about 4% of them, so some of the rest probably have one too.", "lab check": "This method passed its lab check on elemental metals. The main method differed from the measured residual resistivities of 67 solutes and vacancies, in 12 elemental metals, by 30% on average, where our limit for passing is 35%. The 6 vacancies were off by a factor of 1.6 on average (5 too high), and the 12 solutes in cobalt by a factor of 1.6 on average (11 too low). The worst was a magnetic solute, too low by a factor of 4.9 in r²SCAN, but within a quarter in three other functionals. The main method differed from 6 less certain values, among them Ru's only two, by a factor of 2.3 on average. We found no measurement for Rh, Ir or a compound.", "host": {"formula": "Zr3Al", "structure": "L12", "space group": "Pm-3m (221)", "a, b and c in r²SCAN, Å": [4.379, 4.379, 4.379]}, "defects": [{"defect": "C between the sites", "the added resistivity in the dilute limit, in µΩ·cm per at.%, as a mean over directions": {"r²SCAN": 27.8, "PBEsol": 31.2, "RPBE": 30.6, "LAK": 24.7}, "the methods' range, as % of their mean": 23, "that resistivity from the small cell, in r²SCAN": {"relaxed": 28.9}, "the relaxed defect, in r²SCAN": {"nearest atoms' distances from it, Å (and those of their sites in the perfect crystal)": ["6 Zr at 2.25 (2.19)"], "largest move of a host atom, Å": 0.06, "swelling of the crystal at a fixed number of sites, Å³, from the stress": 11.2}, "search": {"starts": 7, "of which ended in this form": 2, "next lowest ends, in r²SCAN": [{"eV higher, in the small cell": 0.98, "nearest atoms": {"Al": 2, "Zr": 4}, "shortest distance, Å": 2.12}, {"eV higher, in the small cell": 2.41, "nearest atoms": {"Al": 1, "Zr": 1}, "shortest distance, Å": 1.93}]}}, {"defect": "C beside a vacancy on the Zr site", "the added resistivity in the dilute limit, in µΩ·cm per at.%, as a mean over directions": {"r²SCAN": 51.2, "PBEsol": 49.7, "RPBE": 51.4, "LAK": 52.8}, "the methods' range, as % of their mean": 6, "that resistivity from the small cell, in r²SCAN": {"relaxed": 49.4, "with the host's atoms left on their sites": 42.1}, "the relaxed defect, in r²SCAN": {"nearest atoms' distances from it, Å (and those of their sites in the perfect crystal)": ["4 Zr at 2.19 (2.19)", "1 Zr at 2.28 (2.23)"], "largest move of a host atom, Å": 0.13, "distance from the site's middle, Å": 2.15, "swelling of the crystal at a fixed number of sites, Å³, from the stress": 1.6}, "search": {"starts": 6, "of which ended in this form": 2, "next lowest ends, in r²SCAN": [{"eV higher, in the small cell": 1.19, "nearest atoms": {"Al": 2, "Zr": 3}, "shortest distance, Å": 2.09}, {"eV higher, in the small cell": 1.33, "nearest atoms": {"Al": 1, "Zr": 4}, "shortest distance, Å": 2.04}, {"eV higher, in the small cell": 2.17, "nearest atoms": {"Al": 2, "Zr": 4}, "shortest distance, Å": 1.96}]}, "doubts": ["Some of these results are doubtful; see the notes after them."], "notes_on_the_results": {"doubts": ["In r²SCAN it lies 0.4 eV above two separate defects, C between the sites and a vacancy on the Zr site, so it's probably only metastable against parting into those."]}}, {"defect": "C beside a vacancy on the Al site", "the added resistivity in the dilute limit, in µΩ·cm per at.%, as a mean over directions": {"r²SCAN": 21.5, "PBEsol": 16.7, "RPBE": 20.0, "LAK": 25.5}, "the methods' range, as % of their mean": 42, "that resistivity from the small cell, in r²SCAN": {"relaxed": 22.3, "with the host's atoms left on their sites": 16.2}, "the relaxed defect, in r²SCAN": {"nearest atoms' distances from it, Å (and those of their sites in the perfect crystal)": ["1 Al at 2.11 (2.11)", "4 Zr at 2.22 (2.19)"], "largest move of a host atom, Å": 0.1, "distance from the site's middle, Å": 2.26, "swelling of the crystal at a fixed number of sites, Å³, from the stress": 5.5, "Bader charge, e": -2.28, "host atoms' median Bader charges, e": {"Zr": 0.42, "Al": -1.25}}, "search": {"starts": 6, "of which ended in this form": 4, "next lowest ends, in r²SCAN": [{"eV higher, in the small cell": 0.8, "nearest atoms": {"Zr": 6}, "shortest distance, Å": 2.19}]}, "doubts": ["Some of these results are doubtful; see the notes after them."], "notes_on_the_results": {"doubts": ["In r²SCAN it lies 0.8 eV above two separate defects, C between the sites and a vacancy on the Al site, so it's probably only metastable against parting into those."]}}], "where it sits": {"about": "Each place's energy over the lowest one's, in eV, with any host atom that it replaces returned to the crystal. Vibrations are left out, and this doesn't say how much dissolves. The energies depend on the host's chemical potentials, and are given at the two outer bounds, where one of its own point defects costs nothing. A compound that forms a second phase first can stop an eV or more short of either. A functional is left out if those defects lack it, or if in it they would form by themselves. A place that is lowest at both bounds is lowest at any composition, and otherwise these don't settle it.", "at the bound that is rich in Zr": {"between the sites": {"r²SCAN": 0.0, "PBEsol": 0.0, "RPBE": 0.0}, "beside a vacancy on the Zr site": {"r²SCAN": 2.8, "PBEsol": 2.83, "RPBE": 2.56}, "beside a vacancy on the Al site": {"r²SCAN": 2.49, "PBEsol": 2.22, "RPBE": 2.23}}, "at the bound that is rich in Al": {"between the sites": {"r²SCAN": 0.0, "PBEsol": 0.0, "RPBE": 0.0}, "beside a vacancy on the Zr site": {"r²SCAN": 2.37, "PBEsol": 2.4, "RPBE": 2.17}, "beside a vacancy on the Al site": {"r²SCAN": 3.78, "PBEsol": 3.52, "RPBE": 3.41}}, "halfway between those": {"between the sites": {"r²SCAN": 0.0, "PBEsol": 0.0, "RPBE": 0.0}, "beside a vacancy on the Zr site": {"r²SCAN": 2.58, "PBEsol": 2.62, "RPBE": 2.37}, "beside a vacancy on the Al site": {"r²SCAN": 3.14, "PBEsol": 2.87, "RPBE": 2.82}}}, "series": ["The resistivity of C between the sites in conductors for wiring", "The resistivity of foreign atoms between the sites of Zr3Al", "The resistivity of C in place of an atom in conductors for wiring", "The resistivity of foreign atoms on the Zr site of Zr3Al", "The resistivity of foreign atoms on the Al site of Zr3Al"], "structures, in r²SCAN": {"crystal": {"primitive vectors, Å": [[4.3786, 0.0, 0.0], [0.0, 4.3786, 0.0], [0.0, 0.0, 4.3786]], "atoms, Å": ["Zr 0 2.1893 2.1893", "Zr 2.1893 2.1893 0", "Zr 2.1893 0 2.1893", "Al 0 0 0"], "supercell, in primitive vectors": [[3, 0, 3], [0, 3, 3], [-3, 0, 3]]}, "C between the sites": {"place in the crystal, Å": [2.189, 2.189, 2.189], "nearest atoms, from there": ["C 0 0 0", "Zr 2.246 0 0", "Zr -2.246 0 0", "Zr 0 0 -2.246", "Zr 0 -2.246 0", "Zr 0 0 2.246", "Zr 0 2.246 0", "Al 2.193 -2.193 -2.193", "Al 2.193 2.193 -2.193", "Al 2.193 2.193 2.193", "Al -2.193 -2.193 -2.193", "Al -2.193 -2.193 2.193", "Al -2.193 2.193 2.193", "Al -2.193 2.193 -2.193", "Al 2.193 -2.193 2.193"]}, "C beside a vacancy on the Zr site": {"place in the crystal, Å": [0.0, 2.189, 2.189], "nearest atoms, from there": ["C -2.151 0 0", "Zr -2.064 0 2.19", "Zr -2.064 0 -2.19", "Zr -2.064 -2.19 0", "Zr -2.064 2.19 0", "Zr 2.123 0 -2.159", "Zr 2.123 -2.159 0", "Zr 2.123 0 2.159", "Zr 2.123 2.159 0", "Al 0.002 -2.238 -2.238", "Al 0.002 -2.238 2.238", "Al 0.002 2.238 2.238", "Al 0.002 2.238 -2.238", "Zr 4.348 0 0", "Zr -4.43 0 0", "Zr 0.038 0 4.449", "Zr 0.038 0 -4.449", "Zr 0.038 4.449 0", "Zr 0.038 -4.449 0", "Al 4.333 -2.178 -2.178", "Al 4.333 2.178 -2.178", "Al 4.333 2.178 2.178", "Al 4.333 -2.178 2.178", "Al -4.341 -2.179 2.179", "Al -4.341 -2.179 -2.179", "Al -4.341 2.179 -2.179", "Al -4.341 2.179 2.179"]}, "C beside a vacancy on the Al site": {"place in the crystal, Å": [0.0, 0.0, 0.0], "nearest atoms, from there": ["C 0 2.264 0", "Zr 0 2.2 2.219", "Zr 2.219 2.2 0", "Zr 0 2.2 -2.219", "Zr -2.219 2.2 0", "Zr -2.223 -2.217 0", "Zr 0 -2.217 -2.223", "Zr 0 -2.217 2.223", "Zr 2.223 -2.217 0", "Zr 2.258 -0.013 2.258", "Zr 2.258 -0.013 -2.258", "Zr -2.258 -0.013 -2.258", "Zr -2.258 -0.013 2.258", "Al 0 -4.338 0", "Al 4.349 -0.003 0", "Al 0 -0.003 4.349", "Al 0 -0.003 -4.349", "Al -4.349 -0.003 0", "Al 0 4.376 0", "Zr -2.186 -4.376 2.186", "Zr 2.186 -4.376 -2.186", "Zr 2.186 -4.376 2.186", "Zr -2.186 -4.376 -2.186"]}}, "run_times": ["r²SCAN relaxation of the perfect crystal in our DFT code (4 atoms): 7 s on 8 vCPUs (AMD EPYC).", "r²SCAN relaxations from several starts, without symmetry, in our DFT code, 3 runs (64 to 65 atoms): 1,771 to 2,293 s each on 16 vCPUs (Intel Xeon, Intel Xeon 6975P-C).", "r²SCAN search for lower electronic states in our DFT code, 3 runs (64 to 65 atoms): 445 to 740 s each on 16 vCPUs (AMD EPYC, Intel Xeon).", "PBEsol stresses of the perfect crystal, for its volume, in our DFT code (4 atoms): 21 s on 8 vCPUs (AMD EPYC).", "PBEsol search for lower electronic states in our DFT code, 3 runs (64 to 65 atoms): 147 to 571 s each on 16 vCPUs (AMD EPYC, Intel Xeon).", "RPBE stresses of the perfect crystal, for its volume, in our DFT code (4 atoms): 21 s on 8 vCPUs (AMD EPYC).", "RPBE search for lower electronic states in our DFT code, 3 runs (64 to 65 atoms): 269 to 350 s each on 16 vCPUs (AMD EPYC, Intel Xeon, Intel Xeon 6975P-C).", "r²SCAN relaxation in our DFT code, 3 runs (216 to 217 atoms): 84 to 194 s each on 16 vCPUs (AMD EPYC, Intel Xeon).", "r²SCAN residual resistivity in our DFT code, 8 runs (64 to 217 atoms): 67 to 671 s each on 16 vCPUs (AMD EPYC, Intel Xeon, Intel Xeon 6975P-C).", "PBEsol residual resistivity in our DFT code, 3 runs (216 to 217 atoms): 247 to 1,079 s each on 16 vCPUs (AMD EPYC, Intel Xeon, Intel Xeon Platinum 8375C).", "RPBE residual resistivity in our DFT code, 3 runs (216 to 217 atoms): 580 to 1,070 s each on 16 vCPUs (Intel Xeon, Intel Xeon 6975P-C).", "LAK stresses of the perfect crystal, for its volume, in our DFT code (4 atoms): 19 s on 8 vCPUs (AMD EPYC).", "LAK residual resistivity in our DFT code (217 atoms): 373 s on 16 vCPUs (AMD EPYC).", "r²SCAN single point on the perfect supercell in our DFT code, 2 runs (64 to 216 atoms): 20 to 64 s each on 16 vCPUs (AMD EPYC, Intel Xeon 6975P-C).", "PBEsol single point on the perfect supercell in our DFT code (216 atoms): 50 s on 16 vCPUs (Intel Xeon 6975P-C).", "RPBE single point on the perfect supercell in our DFT code (216 atoms): 40 s on 16 vCPUs (AMD EPYC).", "r²SCAN stresses of the perfect crystal, for its volume, in our DFT code (4 atoms): 13 s on 8 vCPUs (AMD EPYC).", "LAK residual resistivity in our DFT code, in which at least one calculation stopped for want of memory, 2 runs: 290 to 828 s each on 16 vCPUs (AMD EPYC, Intel Xeon).", "LAK residual resistivity in our DFT code, 2 runs (216 atoms): 31 to 38 s each on one H100."]}